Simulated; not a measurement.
{"formula": "Sc6Pd5Pt", "space_group": "Immm", "property": "plasma frequency and Fermi velocity", "method": {"name": "r²SCAN", "program": "The DFT code and BoltzTraP2 26.3.1", "known_error": "In our tests on 28 metals, its plasma frequencies missed the measured ones by 13% in the median and were mostly too high, most of all in the magnets Fe and FeSn, at 1.7 and 2.6 times the measured."}, "notes": ["BoltzTraP2 interpolated the bands from 8410 irreducible k-points. The sums over the Fermi surface are at 300 K, without spin–orbit coupling. The plasma frequency is Drude's, unscreened. All electrons are taken to have one mean free path λ, which isn't calculated. Correlations that make electrons heavier are left out."], "structure": {"cell": {"a": 4.653, "b": 6.587, "c": 13.963}, "sites": [["Sc", "4g", 0, 0.2523, 0], ["Sc", "8l", 0, 0.2489, 0.3344], ["Pd", "2b", 0, 0.5, 0.5], ["Pd", "4i", 0, 0, 0.1665], ["Pd", "4j", 0.5, 0, 0.3315], ["Pt", "2c", 0.5, 0.5, 0]], "relaxed_in": "r²SCAN", "starting_structure": "a calculated one from the Alexandria database"}, "values": {"plasma_frequency_eV": 5.64, "rms_fermi_velocity_1e5_m_per_s": 6.09, "resistivity_times_mean_free_path_1e-16_ohm_m2": 9.84, "lowest_plasma_frequency_eV": 5.27, "highest_plasma_frequency_eV": 5.96, "resistivity_times_mean_free_path_along_best_axis_1e-16_ohm_m2": 8.98, "resistivity_times_mean_free_path_along_worst_axis_1e-16_ohm_m2": 11.1}, "ground_state": {"method": "r²SCAN", "program": "dft", "energy_above_hull_meV_per_atom": 0, "magnetic_order": "none"}, "notes_on_the_results": {"notes": ["The plasma frequency is 5.96 eV along b, 5.68 along a and 5.27 along c, with a root mean square of 5.64. On their own k-mesh, these sums have 0.59 states per eV and atom at the Fermi level.", "The resistivity times λ is 8.98 × 10⁻¹⁶ Ω m² along b, 9.71 along a and 11.1 along c, with a harmonic mean of 9.84."]}, "run_times": {"this_property": ["r²SCAN single point with band energies, 22 runs (12 atoms, 192 k-points): from 11 s (bands at 66 k-points) to 43 s (bands at 934 k-points) on 16 vCPUs (AMD EPYC), summing to 11 min.", "BoltzTraP2, band interpolation and Boltzmann transport, 5 runs (12 atoms, 9 bands): from 7 s (66 irreducible k-points) to 69 s (2,800 irreducible k-points) on 4 vCPUs (AMD EPYC), summing to 1.9 min.", "BoltzTraP2, band interpolation and Boltzmann transport (12 atoms, 9 bands, 8,410 irreducible k-points): 3.4 min on 32 vCPUs (AMD EPYC).", "Together these used 5.0 vCPU-hours."]}}